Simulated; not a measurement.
{"formula": "CaZnOS", "space_group": "P6_3mc", "property": "Pockels effect", "method": {"name": "r²SCAN perturbation theory for χ⁽²⁾, the Raman tensors, the Born charges and the vibrations at Γ, in a clamped cell at 0 K and at low optical frequency", "program": "The DFT code, with our own scripts for combining those by Veithen, Gonze and Ghosez's formula", "known_error": "In our tests on ten bulk crystals with gaps over 1.5 eV in r²SCAN, a main entry was typically 16% from the measured one and 0.6 to 1.3 times it, but three or four times off against films of AlN and GaN, and other entries were rougher."}, "notes": ["r is in Voigt's notation, with x along a and z along c. Symmetry gives the entries that aren't listed, and all change sign in the inverted crystal.", "Each largest value is over all polarisations of the light and directions of the field. The field's sense, which isn't given, is the one that makes r positive, and its parts' signs follow that.", "A field E changes the refractive index n by −n³rE/2.", "r²SCAN can make the gap of an oxide of Zn far too narrow and the electrons' response too large, as in our tests it made ZnO's d₃₃ three times what Zu et al. (arXiv:2304.14532) measured.", "The remaining notes are on the crystal's structure and ground state.", "The gap in r²SCAN is typically 20 to 30% too narrow, by our tests."], "values": {"largest_r_pm_per_V": 3.12, "largest_n3r_pm_per_V": 25.3, "largest_n3r_over_the_permittivity_along_the_field_pm_per_V": 2.45, "of_the_largest_r": {"light_polarised": "along c", "field": "along c", "electrons_part_pm_per_V": 1.26, "ions_part_pm_per_V": 1.86, "clamped_permittivity_along_the_field": 10.3, "vibrations_that_give_most": [{"frequency_cm-1": 196, "part_pm_per_V": 2.09, "kinetic_energy": "61% on Ca and 36% on S"}, {"frequency_cm-1": 539, "part_pm_per_V": -0.46, "kinetic_energy": "87% on O and 10% on Zn"}]}, "r_pm_per_V": {"r33": 3.12, "r13": 0.67, "r51": 0.47}, "electrons_parts_pm_per_V": {"r33": 1.26, "r13": 0.17, "r51": 0.2}, "ions_parts_pm_per_V": {"r33": 1.86, "r13": 0.5, "r51": 0.27}, "refractive_indices_for_light_polarised": {"across c": 2.154, "along c": 2.009}}, "structure": {"cell": {"a": 3.75, "c": 11.333}, "sites": [["Ca", "2b", "1/3", "2/3", 0], ["Zn", "2a", 0, 0, 0.229], ["O", "2a", 0, 0, 0.0616], ["S", "2b", "1/3", "2/3", 0.3107]], "relaxed_in": "r²SCAN", "starting_structure": "a calculated one from the Materials Project"}, "ground_state": {"method": "r²SCAN", "program": "dft", "energy_above_hull_meV_per_atom": 5, "magnetic_order": "none"}, "notes_on_the_results": {"notes": ["The electrons' response keeps r²SCAN's own gap, which is about 3.4 eV on its k-mesh, though a mesh can miss the band edges. The cell is clamped, as above its acoustic resonances, so the part that a piezoelectric strain adds is left out.", "The product n³r is largest for about the same light and field as r.", "The ratio of n³r to the clamped permittivity along the field is largest for about the same light and field as r."]}, "run_times": {"this_property": ["r²SCAN DFPT Raman tensors and χ⁽²⁾ with their ground state (8 atoms, 32 k-points, 484-point k-mesh for the density and further k-points of its own for the field's response): 64 s on 16 vCPUs (AMD EPYC).", "r²SCAN DFPT Γ-point phonons, permittivity and Born charges with their ground state (8 atoms, 72 k-points, further k-points of its own for the field's response): 42 s on 4 vCPUs (AMD EPYC).", "Together these used 20 vCPU-minutes."]}}